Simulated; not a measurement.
{"formula": "K2PbMnCl6", "space_group": "C2/m", "property": "magnetocrystalline anisotropy and orbital moments", "method": {"name": "r²SCAN with spin–orbit coupling, in the projected form, by second variation", "program": "dft", "known_error": "On insulators with first-row d³ or high-spin d⁵ ions in our tests, it missed the measured anisotropy by up to 0.35 meV per magnetic atom. On eight of those in the DFT code, second variation missed by up to 0.13 meV, which was half of that crystal's measured value, and gave the wrong sign for one with a tiny anisotropy. r²SCAN has no unique form for spins that can tilt. On 60 random magnets with small cells, in the DFT code but with older PAW data and coarser k-meshes, the spin–orbit part in its multicollinear form, which we trust less, differed from the projected form's by a median of 21%, and had the other sign for 6. In the projected form, second variation came within 10% of self-consistent runs for 56 of the 58 of those that had both."}, "notes": ["Spin–orbit coupling is added to the collinear state by second variation. In r²SCAN the spin moments within atomic spheres are Mn ±4.44 μB. This calculation leaves out the U, so its moments and gap differ from the ground state's. Without spin–orbit coupling, and on a rough k-mesh, the gap is about 3.4 eV.", "With so heavy an element, second variation can be a third off a self-consistent result.", "The anisotropy is for 0 K, and includes the dipolar energy. We haven't tested the orbital moments against measurements.", "The remaining notes are on the crystal's structure and ground state.", "In our tests on five chlorides and bromides, the gap in r²SCAN with a U was up to 1.5 eV too narrow.", "With spin–orbit coupling a gap in r²SCAN+U+rVV10 is usually too narrow, so it needn't be nearer the real one than the gap without.", "r²SCAN+U+rVV10 can choose the wrong magnetic order, or give one to a crystal that really has none."], "caution": "Some of these results are doubtful; see the notes after them.", "values": {"anisotropy_constant_MJ_per_m3": 0.015, "anisotropy_energy_meV_per_magnetic_atom": 0.026, "easy_axis": "[1 0 0.63]", "hard_axis": "[0.15 0 1]", "direction_is_clear_of_the_known_error": false, "orbital_moments_μB": {"spins along [1 0 0.63]": {"Mn": 0.006}, "spins along b": {"Mn": 0.006}}}, "structure": {"cell": {"a": 12.497, "b": 7.33, "c": 7.462, "beta": 124.44}, "sites": [["K", "4i", 0.2441, 0, 0.7254], ["Pb", "2a", 0, 0, 0], ["Mn", "2d", 0, 0.5, 0.5], ["Cl", "4i", 0.2689, 0, 0.1613], ["Cl", "8j", 0.0605, 0.2602, 0.3287]], "relaxed_in": "r²SCAN+U+rVV10 (U = 1.7 eV on Mn)", "starting_structure": "a calculated one from the Alexandria database"}, "ground_state": {"method": "r²SCAN+U+rVV10", "program": "dft", "energy_above_hull_meV_per_atom": 42, "magnetic_order": "antiferromagnetic"}, "notes_on_the_results": {"notes": ["In the calculated order, spins are parallel out to 7.33 Å, and opposed in all of the Mn–Mn pairs at 7.44 Å and in all at 7.46 Å. The real crystal's pattern can be another.", "The easiest direction comes out as [1 0 0.63]. Spins along b cost 0.0261 meV per magnetic atom more, and along [0.15 0 1], the hardest, 0.0358. The barrier between the first two is K = 0.0148 MJ/m³, to within about 0.0001 from the k-points and their smearing. K is less than semilocal functionals usually miss by in an insulator, so which direction is easier isn't settled.", "In meV per magnetic atom, the energy along b less that along [1 0 0.63] is made of +0.0288 from spin–orbit coupling in second variation and −0.0027 from the dipolar fields between the atoms (without a sample's shape). Half the change in each element's spin–orbit energy is K +0.0001, Pb +0.0141, Mn +0.0177, Cl −0.0022. That splits what two elements cause together equally between them, and would add up to the first part if second order were exact.", "Orbital moments are means over a site's atoms, projected on orthogonalised (Löwdin) atomic orbitals, in second variation, and positive where parallel to the atom's spin.", "The dipolar part is summed over the spin density of the run without spin–orbit coupling. It leaves out each atom's field on itself, taking an atom to be all the points that lie nearest to it. With touching spheres as the atoms, it would be −0.0028 meV per magnetic atom, in place of −0.0027.", "In its projected form, r²SCAN sees the spin density only along the direction that is being tested, so a tilt of the spins away from that direction has no exchange field.", "The finest k-mesh has 192 points, with a smearing of 0.05 eV. The directions are compared by their free energies at that smearing. The PAW data and the cutoff, of 528 eV, are the defaults of the DFT code."]}, "run_times": {"this_property": ["r²SCAN single point (20 atoms, 24 k-points, spin-polarised): 31 s on 8 vCPUs (Intel Xeon).", "NumPy and SciPy, dipolar sum over the spin density: 20 s on 8 vCPUs (Intel Xeon).", "r²SCAN single point with force-theorem magnetic anisotropy, continued from the converged state, 2 runs (20 atoms, 24 k-points, spin-polarised): 1.8 min and 4.8 min (192-point k-mesh for the non-self-consistent bands) on 8 vCPUs (Intel Xeon).", "Together these used 60 vCPU-minutes."]}}